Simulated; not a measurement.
{"kind": "a ferroelectric domain wall's energy and its barrier to moving", "material": "InN", "phase": "wurtzite (P6₃mc), whose non-polar parent has flat hexagonal layers. That phase is assumed, and needn't be the stable one, nor switch in practice", "condition": "a bulk crystal strained across its polar axis, by −4% in both directions, with c relaxed, as in a film", "wall": "180° wall on (10-10), the zigzag inversion boundary IDB*", "method": "Plane-wave PAW DFT at 0 K, with no applied field and no zero-point energy, in our DFT code, whose builds are named with the runs below. The main method is r²SCAN+rVV10, on whose forces the structures were relaxed. The periodic cell has 36 sites and two walls, and is 26 Å long. Its first two vectors are the single domain's, and its third was free, under that domain's own stress, so that the energies are enthalpies. The two domains were joined at a plane and relaxed, from 3 starts. The learned potential PET-MAD then relaxed 15 shaken or shifted copies of one wall, and found no other low form that passed our tests. The step is a climbing elastic band of 7 images, on which one wall moves by 2.94 Å to its next like place, everywhere at once. PET-MAD relaxed 4 starting paths, and DFT 1 of them, with steps that the potential proposed. All that was done again in r²SCAN and PBEsol, each from its own relaxed crystal. The values in LDA and HSE06 are single points on the main method's structures, stretched to each one's own lattice, which tend to agree better than separate relaxations would. Our DFT code's energies are on a 3×5×1 k-mesh through Γ, where the relaxations had it shifted, at a cutoff of 540 eV (510 in HSE06). Its search for lower electronic states was on for each of those points. They began as closed shells, and all of the main method's were also tested with spin. A real wall moves far more easily, by small nuclei and with the help of heat.", "numerical_checks": "In a few early wurtzites and PbTiO₃, VASP's wall energies and barriers on the same structures lay within 3% of these. In 19 walls a search three times as wide changed no energy by over 0.1%, and lowered no barrier by over 3.4 mJ/m² (7%). In short cells of 17 wurtzites and PbTiO₃ the RPA's wall energies lay 3 to 14% over r²SCAN's, and its barriers within 9%. In AgI, CuI and CuBr its energies were 25 to 290% higher, and its barriers up to 41%. In nine fluorites its energies lay within 3%, but for the Pbca wall's, which were about 10 mJ/m² (35 to 71%) lower, and its barriers were up to 54% higher. In longer cells GaN's values moved by under 1%, and the energy and barrier of PbTiO₃'s 90° wall by 1.5 and 11%.", "series": ["The 180° wall on (10-10), the zigzag inversion boundary IDB*, in bulk InN that is strained across its polar axis, changing the biaxial strain"], "lab_check": "No measured barrier or binding energy was found, nor any directly measured wall energy, so those are unchecked. The main method met five of six marks on walls' structure and gap, which were set beforehand. At GaN's (10-10) wall one domain's Ga layers lie 7.5 pm along c from the other's N layers, against a measured 8 ± 1 (7% less), and the wall expands by 4.7 pm, against 0 ± 4, which is the miss (1.7% of the planes' spacing; Labat et al., doi:10.1021/acsnano.5b03857). That plane is lower than (11-20), as is seen. The gap there is unchanged within 0.4%, where luminescence suggests a fall of 0.55% (arXiv:1607.04036). That met its mark only barely, so small changes of a gap shouldn't be trusted. In GaN with 31% Sc, the steps between facing columns are 2% larger for the metals, and 15% smaller for N, than those imaged in a film that its authors modelled at that share (arXiv:2312.08645).", "doubts": ["Some of these results are doubtful; see the notes after them."], "wall_energy_mJ_per_m2": {"r²SCAN+rVV10": 279.5, "r²SCAN": 255.1, "PBEsol": 251.5, "LDA": 277.5, "HSE06": 245.7}, "barrier_to_one_step_mJ_per_m2": {"r²SCAN+rVV10": 577.9, "r²SCAN": 564.5, "PBEsol": 558.2, "LDA": 598.4, "HSE06": 577.6}, "agreement": "The methods agree on the sign of the wall's energy, and span 12% of the largest value. The methods agree on the sign of the barrier, and span 7% of the largest value.", "frame": "The wall lies in the xy plane, with the domain A above it and B below, and a step moves it upwards, so that B grows. From the non-polar parent, A's cations are shifted against its anions towards +x, and B's towards −x, and at a 90° wall both towards +z as well. A row is a line of atoms along x.", "in_r²SCAN+rVV10": {"single_domain": {"lattice_Å": {"a": 3.396, "c": 5.888}, "tensile_stress_GPa": {"a": -11.7, "c": 0.0}}, "expansion_across_the_wall_pm": 6, "offset_of_A's_cation_lattice_from_B's_along_x_and_y_pm": [78, 0], "rows_across_the_wall": {"columns": "element, height above the wall (Å), shift along x (Å) from the middle of its three anions in the basal plane and the two along c", "rows": ["In -4.9 -0.804", "In -3.9 -0.814", "In -2.0 -0.808", "In -1.0 -0.613", "In 1.0 0.613", "In 2.0 0.808", "In 3.9 0.814", "In 4.9 0.804", "In 6.9 0.805"]}, "bonds_and_charges": {"about": "An ion's neighbours are the counter-ions within 1.27 times the mean of its three shortest bonds.", "in_a_domain": {"In": {"ions_by_number_of_neighbours": {"4": 2}, "shortest_mean_longest_bond_Å": [2.12, 2.125, 2.139], "least_and_most_Bader_charge": [1.56, 1.56]}, "N": {"least_and_most_Bader_charge": [-1.56, -1.56]}}, "within_2.9_Å_of_the_wall": {"In": {"ions_by_number_of_neighbours": {"4": 4}, "shortest_mean_longest_bond_Å": [2.092, 2.115, 2.172], "least_and_most_Bader_charge": [1.56, 1.58]}, "N": {"least_and_most_Bader_charge": [-1.58, -1.56]}}, "the_same_at_the_top_of_the_step": {"In": {"ions_by_number_of_neighbours": {"3": 1, "4": 2}, "shortest_mean_longest_bond_Å": [2.049, 2.099, 2.235], "least_and_most_Bader_charge": [1.52, 1.58]}, "N": {"least_and_most_Bader_charge": [-1.6, -1.55]}}}, "step": {"wall's_area_in_the_cell_Å2": 20.0, "images'_energies_meV": [0, 211, 587, 723, 599, 723, 598, 226, 0], "share_of_the_step's_dipole_by_formal_charges": [0.0, 0.09, 0.21, 0.32, 0.5, 0.68, 0.78, 0.9, 1.0], "furthest_move": "N, by 0.85 Å", "order": "The cell's 2 moving rows go one after another."}}, "in_r²SCAN": {"lattice_Å": {"a": 3.406, "c": 5.899}, "tensile_stress_GPa": {"a": -11.7, "c": 0.0}}, "in_PBEsol": {"lattice_Å": {"a": 3.396, "c": 5.891}, "tensile_stress_GPa": {"a": -11.2, "c": 0.0}}, "band_edges": {"about": "On the k-mesh, with the potentials lined up in the middles of the domains.", "r²SCAN+rVV10": {"gap_of_a_single_domain_eV": 0.001, "gap_of_the_cell_with_walls_eV": 0.001, "shifts_of_its_valence_and_conduction_edges_eV": [0.01, 0.01]}, "HSE06": {"gap_of_a_single_domain_eV": 0.657, "gap_of_the_cell_with_walls_eV": 0.729, "shifts_of_its_valence_and_conduction_edges_eV": [0.0, 0.07]}}, "structure_in_r²SCAN+rVV10": {"about": "The atoms within 5.5 Å of the plane where the domains were joined, in Å.", "cell": [[5.888, 0.0, 0.0], [0.0, 3.396, 0.0], [0.0, 1.7, 26.586]], "atoms": ["In -0.471 1.698 -4.923", "N 3.278 1.698 -4.920", "In 2.466 0.000 -3.951", "N 0.333 0.000 -3.949", "In -0.469 0.000 -1.978", "N 3.294 0.000 -1.988", "In 2.503 1.698 -1.041", "N 0.331 1.698 -1.053", "In 0.273 1.699 1.054", "N 2.445 1.699 1.066", "In 3.245 3.397 1.991", "N -0.518 3.397 2.002", "In 0.311 3.397 3.964", "N 2.445 3.397 3.962", "In 3.247 1.699 4.937", "N -0.501 1.699 4.934"]}, "notes_on_the_results": {"doubts": ["In r²SCAN+rVV10 the filled and empty levels of one structure lie only 0.00 eV apart, so its charges may not be where they are named.", "In LDA the filled and empty levels of one structure lie only 0.00 eV apart, so its charges may not be where they are named.", "In r²SCAN the filled and empty levels of one structure lie only 0.00 eV apart, so its charges may not be where they are named.", "In PBEsol the filled and empty levels of one structure lie only 0.00 eV apart, so its charges may not be where they are named."]}, "run_times": ["r²SCAN+rVV10 relaxation of the unit cell in our DFT code, with starts or steps proposed by the learned potential PET-MAD, and its Berry phases (4 atoms): 31 s on 8 vCPUs (AMD EPYC).", "r²SCAN+rVV10 relaxation of the unit cell in our DFT code, with starts or steps proposed by the learned potential PET-MAD (4 atoms): 45 s on 8 vCPUs (AMD EPYC).", "r²SCAN+rVV10 relaxations and elastic bands of a clean wall in our DFT code, with starts or steps proposed by the learned potential PET-MAD (36 atoms): 264 s on 16 vCPUs (Intel Xeon).", "r²SCAN+rVV10 single points in our DFT code, with a search for lower electronic states (36 atoms): 198 s on 16 vCPUs (Intel Xeon).", "LDA relaxation of the unit cell in our DFT code, with starts or steps proposed by the learned potential PET-MAD, 2 runs (4 atoms): 38 to 52 s each on 8 vCPUs (AMD EPYC).", "LDA single points in our DFT code, with a search for lower electronic states (36 atoms): 17 s on 16 vCPUs (AMD EPYC).", "HSE06 relaxation of the unit cell in our DFT code, with starts or steps proposed by the learned potential PET-MAD, 2 runs (4 atoms): 29 to 33 s each on 8 vCPUs (AMD EPYC).", "HSE06 single points in our DFT code, with a search for lower electronic states (36 atoms): 25 s on one H200.", "r²SCAN relaxation of the unit cell in our DFT code, with starts or steps proposed by the learned potential PET-MAD, and its Berry phases (4 atoms): 30 s on 8 vCPUs (AMD EPYC).", "r²SCAN relaxation of the unit cell in our DFT code, with starts or steps proposed by the learned potential PET-MAD (4 atoms): 45 s on 8 vCPUs (AMD EPYC).", "r²SCAN relaxations and elastic bands of a clean wall in our DFT code, with starts or steps proposed by the learned potential PET-MAD (36 atoms): 332 s on 16 vCPUs (Intel Xeon).", "r²SCAN single points in our DFT code, with a search for lower electronic states (36 atoms): 26 s on 16 vCPUs (AMD EPYC).", "PBEsol relaxation of the unit cell in our DFT code, with starts or steps proposed by the learned potential PET-MAD, 2 runs (4 atoms): 35 to 46 s each on 8 vCPUs (AMD EPYC).", "PBEsol relaxations and elastic bands of a clean wall in our DFT code, with starts or steps proposed by the learned potential PET-MAD (36 atoms): 197 s on 16 vCPUs (AMD EPYC).", "PBEsol single points in our DFT code, with a search for lower electronic states (36 atoms): 15 s on 16 vCPUs (AMD EPYC)."]}